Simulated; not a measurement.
{"formula": "YCuSnS3", "space_group": "P2_1/m", "property": "band gap under pressure", "method": {"name": "r²SCAN, from cells of slightly less and more volume with the shape and atoms relaxed, at 0 K", "program": "dft", "known_error": "In our tests of r²SCAN on nine mostly stiff crystals without moments, the gap's dE/d ln V was on average 1.0 eV from the measured one and its dE/dP 7 meV per GPa, though a soft crystal's error per GPa can be many times that."}, "notes": ["The slopes leave out spin–orbit coupling, which can change them.", "The remaining notes are on the crystal's structure and ground state.", "r²SCAN puts Cu's and Ag's filled d levels too high, so such a compound's gap is typically 0.6 to 1.1 eV too narrow, and can close."], "caution": "Some of these results are doubtful; see the notes after them.", "structure": {"cell": {"a": 4.006, "b": 10.279, "c": 6.708, "beta": 106.36}, "sites": [["Y", "2a", 0, 0, 0], ["Cu", "2e", 0.4539, 0.25, 0.9482], ["Sn", "2e", 0.5911, 0.25, 0.5095], ["S", "2e", 0.0671, 0.25, 0.153], ["S", "4f", 0.3735, 0.0692, 0.7312]], "relaxed_in": "r²SCAN", "starting_structure": "a calculated one from the Alexandria database"}, "values": {"gap_slope_with_pressure_meV_per_GPa": -13.0, "gap_slope_with_log_volume_eV": 0.56, "least_direct_gap_slope_with_log_volume_eV": -1.01, "hydrostatic_bulk_modulus_GPa": 43.3}, "ground_state": {"method": "r²SCAN", "program": "dft", "energy_above_hull_meV_per_atom": 27, "band_gap_eV": 1.52, "band_gap_with_spin_orbit_eV": 1.5, "magnetic_order": "none"}, "notes_on_the_results": {"notes": ["With 2% less and more volume (steps of 0.02 in ln V), and the shape and atoms relaxed, the pressure changes by +0.91 and −0.82 GPa, which is a bulk modulus of 43.3 GPa. Each 1% of volume changes a by 0.35%, b by 0.28% and c by 0.34%, and the angles too.", "The r²SCAN gap changes by −14 meV when squeezed and by +9 meV when stretched, so dE/d ln V is 0.56 eV and dE/dP is −13.0 meV per GPa.", "The least direct gap changes by +21 meV when squeezed and by −20 meV when stretched, so its dE/d ln V is −1.01 eV and its dE/dP is 23.4 meV per GPa.", "A slope of under 1 eV in the volume is within the method's error, so even its sign is unsure."]}, "run_times": {"this_property": ["r²SCAN relaxation in a fixed cell, 7 runs (12 atoms, 162 k-points): from 12 s (2 steps) to 23 s (5 steps) on 16 vCPUs (AMD EPYC), summing to 2.1 min.", "r²SCAN single point with band energies, 3 runs (12 atoms, 40 k-points, bands at 47 k-points): 15 to 17 s each on 4 vCPUs (AMD EPYC), summing to 49 s.", "Together these used 38 vCPU-minutes."]}}